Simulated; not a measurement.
{"fragment": "Sc(acac)3", "formula": "ScC15H21O6", "covered_by": "Sc*, 21 in the cell, or 10.3 a nm²", "abbreviations": {"acac": "acetylacetonate, C5H7O2"}, "face": "Al₃Sc(111)", "about": "Part of a network of reactions for the thermal atomic layer deposition of Al3Sc on itself. The slab was cut from the crystal at rev-vdW-DF2's lattice (a = 4.094 Å), and is 7.3 Å thick, with its lowest 50% of atoms held and Al and Sc outermost. In rev-vdW-DF2 it had the lowest surface energy of 9 endings of 5 low-index faces that aren't polar, each in its smallest cell, at chemical potentials midway between those of the film's equilibria with its two neighbouring solids. In rev-vdW-DF2's tests of this slab with Cl, CO and an adatom, a finer k-mesh than the energies' moved an energy of adsorption by up to 0.03 eV (2.3%), a wider cell (where the site was the same) by 0.04 eV (2.8%), and more held layers by 0.11 eV (7.6%), where the percentages are of those energies' mean size.", "method": "Plane-wave PAW DFT in our DFT code. rev-vdW-DF2 made the structures and vibrations, from starts that learned potentials proposed, and r²SCAN+rVV10, optB88-vdW and RPBE are single points on those structures. optB88-vdW is close kin to rev-vdW-DF2, so their agreement shows little. RPBE has no dispersion, so it binds large fragments too weakly, to the slab and to each other. A star marks what is adsorbed. Energies are electronic, with no zero-point energy unless they say so. PET-MAD ran with D3 dispersion. The slab is Al84Sc28, with its lowest 56 atoms held, in a cell of 2.03 nm² by 27.5 Å, with a dipole correction. Its k-mesh is 2×2 shifted for structures and 2×2 shifted for energies, which are extrapolated from a Gaussian smearing of 0.2 eV. Each energy had a search for lower electronic states. rev-vdW-DF2's also tested for a magnet, and the other methods have spin only where it found one. But r²SCAN+rVV10, which favours magnets, was tried with spin on this layer in any case. In a bond or a structure the slab's atoms are marked (s) and the layer's (l), and z is from the slab's highest atom under the layer alone. Atoms count as bonded within 1.22 times the sum of their covalent radii plus 0.1 Å, and hollows of different stacking aren't told apart. Wavenumbers are with the slab held still, so by the reduced mass the stretch of a bond to one of its atoms is too low, by up to about half where that atom is much the lighter. The layer is held still too, so the stretch of a heavy atom's bond to one of its light atoms can be several times too low. The layer serves as the surface. Its atoms stay near their places in the lowest arrangement found in which all touch the slab, and none of the slab's moves by over about 1.8 Å. Each energy is taken against that layer alone. Whatever the equation names is added to the whole layer. Whether such a layer would form, or last at a process's temperature, isn't tested here.", "the_layer_alone_in_rev-vdW-DF2": {"copies_by_their_bonds": {"Sc to 3 Al": 14, "Sc to 1 Sc": 7}, "contacts_of_bonding_length_between_copies": {"Sc–Sc": 63}}, "known_errors": ["Against 9 binding energies of H, O and small molecules on Ru, Rh and Ir, derived from measurements, the mean absolute error was 0.33 eV (29% of the mean size) in rev-vdW-DF2, 0.49 (43%) in r²SCAN+rVV10, 0.33 (29%) in optB88-vdW and 0.29 (25%) in RPBE. In rev-vdW-DF2, all of them were too strong. RPBE's error is mostly that of NH₃ and two alkanes, which it binds too weakly or not at all. In rev-vdW-DF2, 7 differences between them of over 0.2 eV (0.61 on average) were 25% off, and 100% had the right sign. So rev-vdW-DF2 missed our pass mark (0.2 eV and 25%, with differences under 50% off and 85% right in sign). Trends between faces are barely tested. No measured case had a halogen, a precursor or a large ligand, or was on Mo or a compound.", "In all 26 whole reactions that were checked against tabulated enthalpies (of metal halides, carbonyls and RuO₄), all four methods put the way from the gaseous precursor to the film too far uphill, by a mean 1.6 to 1.9 eV a molecule (47% to 57% of the mean size). Their spread doesn't show this error, and how it's shared among the steps is unknown.", "That check is of clean faces. Among spectators only two values were checked, water's binding among O on Ru and CO's barrier to burning among O on Rh (with 0.44 of a layer, against the measured 0.5), and the mean absolute error was 0.18 eV (20% of the mean size) in rev-vdW-DF2, 0.33 (37%) in r²SCAN+rVV10, 0.18 (21%) in optB88-vdW and 0.27 (30%) in RPBE. These are too few for a pass.", "A lower arrangement may exist. A fragment that is no step's reactant has seldom had such a start.", "Of 161 random states and tops on covered faces, a search twice as long from another seed found one lower by over 0.1 eV for 29 (18%), by 1.12 eV at most, and only a higher one for 25. It found one for 1 of the 2 that had none.", "In 14 random cases with no spin in the narrower cells, VASP's r²SCAN+rVV10 gave the saddles' heights over their two ends within 0.008 eV of this program's on average (1.0% of their mean size), and 0.04 eV at worst."], "search": "The learned potential PET-MAD relaxed 112 starts, and then 96 changes to the lowest. The starts brought the free molecule down onto the layer, and as that could bond its centre to the surface, 72 more were docked. Another learned potential relaxed the lowest again, with more starts. DFT relaxed 4 of the proposed structures.", "reaction": "Sc(acac)3(g) → Sc(acac)3*", "its_energy_eV": {"covered": {"rev-vdW-DF2": -11.58, "r²SCAN+rVV10": -12.17, "optB88-vdW": -11.99, "RPBE": -6.43, "range": "5.74 eV, 54% of their mean size (0.59 eV without RPBE)", "signs": "agree"}, "clean": {"rev-vdW-DF2": -2.92, "r²SCAN+rVV10": -3.1, "optB88-vdW": -3.14, "RPBE": 0.71}}, "rise_from_the_clean_face_eV": {"rev-vdW-DF2": -8.66, "r²SCAN+rVV10": -9.07, "optB88-vdW": -8.84, "RPBE": -7.15, "range": "1.92 eV, 23% of their mean size (0.41 eV without RPBE)", "signs": "agree"}, "in_rev-vdW-DF2": {"bonded": "Sc to 4 Sc; C to 1 Sc (×2); O to 1 Sc; C to 2 Sc (×2); H to 1 Sc (×3); O to 2 Sc (×3); C to 3 Sc (×6); O to 3 Sc (×2)", "bonded_on_the_clean_face": "Sc to 3 Al; C to 1 Sc (×2); O to 1 Al (×2); C to 1 Al and 1 Sc; C to 1 Al; O to 1 Al and 1 Sc; O to 1 Sc", "bonds_to_the_slab_Å": {"Sc1–Sc(l)": [2.94, 3.16, 3.24, 3.36], "C6–Sc(l)": [2.15], "O7–Sc(l)": [2.23], "C8–Sc(l)": [2.26, 2.51], "H9–Sc(l)": [2.11], "C10–Sc(l)": [2.28, 2.47], "C11–Sc(l)": [2.7], "O15–Sc(l)": [2.13, 2.21], "C20–Sc(l)": [2.4, 2.52, 2.71], "O21–Sc(l)": [2.12, 2.15, 2.16], "C22–Sc(l)": [2.29, 2.41, 2.44], "H23–Sc(l)": [2.15], "C24–Sc(l)": [2.45, 2.49, 2.7], "O29–Sc(l)": [2.14, 2.29], "C34–Sc(l)": [2.4, 2.64, 2.8], "O35–Sc(l)": [2.13, 2.29], "C36–Sc(l)": [2.29, 2.39, 2.52], "H37–Sc(l)": [2.11], "C38–Sc(l)": [2.38, 2.55, 2.79], "O43–Sc(l)": [2.11, 2.15, 2.16]}, "own_bonds_Å": {"C2–C6": 1.5, "Sc1–O7": 1.97, "C6–O7": 1.42, "C6–C8": 1.48, "C8–C10": 1.51, "C10–C11": 1.52, "Sc1–O15": 2.09, "C10–O15": 1.49, "C16–C20": 1.52, "C20–O21": 1.48, "C20–C22": 1.56, "C22–C24": 1.53, "C24–C25": 1.52, "Sc1–O29": 2.21, "C24–O29": 1.46, "C30–C34": 1.52, "Sc1–O35": 2.05, "C34–O35": 1.45, "C34–C36": 1.53, "C36–C38": 1.55, "C38–C39": 1.52, "C38–O43": 1.48}, "bader_charge_e": -8.14, "bader_charges_e": {"Sc1": 1.4, "C2": 0.04, "C6": 0.19, "O7": -1.2, "C8": -0.51, "C10": -0.13, "C11": -0.01, "O15": -1.2, "C16": 0.03, "C20": -0.03, "O21": -1.25, "C22": -0.61, "C24": -0.02, "C25": 0.02, "O29": -1.24, "C30": 0.02, "C34": 0.01, "O35": -1.26, "C36": -0.6, "C38": -0.02, "C39": 0.03, "O43": -1.26}, "work_function_eV": {"the_layer_alone": 3.72, "with_it": 3.29}, "wavenumbers_cm-1": "97 100 112 122 123 130 135 140 147 156 160 169 179 182 189 203 210 216 225 230 231 235 239 245 247 255 260 267 282 297 306 321 327 354 356 363 371 378 407 414 434 440 444 459 465 469 477 489 500 526 558 639 643 660 703 713 714 715 725 774 788 820 847 852 856 894 898 906 942 984 987 994 1005 1008 1012 1026 1028 1044 1059 1061 1077 1089 1094 1107 1108 1112 1205 1330 1343 1345 1350 1350 1351 1360 1363 1367 1378 1407 1410 1412 1412 1417 1419 1422 1432 1433 1438 1449 2548 2579 2607 2690 2855 2870 2871 2880 2887 2895 2919 2936 2939 2945 2956 2983 2984 2985 2986 2997 3011", "structure_Å": "Sc1 0.00 0.00 4.77; C2 3.26 -2.18 6.57; H3 3.37 -1.35 7.31; H4 4.27 -2.54 6.33; H5 2.72 -2.99 7.07; C6 2.55 -1.73 5.33; O7 1.19 -1.39 5.50; C8 3.18 -0.89 4.28; H9 4.28 -1.19 4.28; C10 3.08 0.62 4.26; C11 3.56 1.33 5.52; H12 3.64 2.45 5.43; H13 2.88 1.14 6.37; H14 4.58 0.99 5.77; O15 1.67 1.05 4.06; C16 0.48 5.01 5.62; H17 1.48 5.48 5.70; H18 0.52 4.06 6.17; H19 -0.24 5.67 6.12; C20 0.10 4.81 4.17; O21 1.14 3.96 3.54; C22 -1.34 4.29 3.91; H23 -2.05 5.04 4.37; C24 -1.92 2.94 4.34; C25 -2.44 2.87 5.77; H26 -3.15 3.68 5.97; H27 -2.97 1.92 5.96; H28 -1.61 2.94 6.51; O29 -0.97 1.87 4.10; C30 -3.60 -1.33 5.79; H31 -3.79 -0.27 6.02; H32 -4.57 -1.86 5.89; H33 -2.91 -1.74 6.55; C34 -3.06 -1.52 4.38; O35 -1.79 -0.84 4.24; C36 -2.93 -2.96 3.88; H37 -3.89 -3.43 4.27; C38 -1.78 -3.95 4.18; C39 -1.56 -4.32 5.64; H40 -2.50 -4.68 6.09; H41 -0.81 -5.12 5.73; H42 -1.20 -3.45 6.23; O43 -0.49 -3.51 3.62; Sc(l) -2.66 0.86 3.28; Sc(l) 1.50 -2.66 3.69; Sc(l) 1.28 0.07 2.12; Sc(l) -1.22 -1.96 2.32; Sc(l) 4.21 -0.42 2.32; Sc(l) 2.83 2.66 3.29; Sc(l) -0.26 2.96 2.22; Sc(l) 1.77 5.70 2.51; Sc(l) -1.23 6.32 2.84; Sc(l) -3.30 3.90 2.50; Sc(l) -4.46 -1.81 2.45; Sc(l) -3.48 -4.90 2.81; Sc(l) -0.40 -5.30 2.52"}, "notes": ["Sc(acac)3* is bound differently on the clean face (Sc to 3 Al; C to 1 Sc (×2); O to 1 Al (×2); C to 1 Al and 1 Sc; C to 1 Al; O to 1 Al and 1 Sc; O to 1 Sc), so the two faces' values are of unlike states."], "doubts": ["Some of these results are doubtful; see the notes after them."], "notes_on_the_results": {"doubts": ["Sc(acac)3* moves an atom of the slab or the layer by 1.01 Å, so it doesn't simply lie on the face as that was cut.", "Sc(acac)3* has a moment in r²SCAN+rVV10 that differs from rev-vdW-DF2's by over 2 μB, so that energy may include the slab's own magnetism.", "On PET-MAD 14 of 112 starts of Sc(acac)3* broke up, so it may split as it lands. Its state is only the lowest that stayed whole.", "The layer alone has a moment in r²SCAN+rVV10 that differs from rev-vdW-DF2's by over 2 μB, so that energy may include the slab's own magnetism."]}, "run_times": ["a search for a fragment's layers with the learned potential PET-MAD (147 atoms): 5,693 s on 16 vCPUs (Intel Xeon).", "anneals by molecular dynamics, and relaxations with a learned potential, and not DFT (133 atoms): 142 s on one shared H100.", "relaxations with a learned potential, and not DFT, 2 runs (133 to 176 atoms): 1 to 88 s each on one shared H100.", "rev-vdW-DF2 relaxation of a slab in our DFT code, 9 runs (133 to 176 atoms): 259 to 1,753 s each on 16 vCPUs (AMD EPYC, Intel Xeon).", "rev-vdW-DF2 single point on a slab in our DFT code, with a search for lower electronic states, 4 runs (133 to 176 atoms): 81 to 1,090 s each on 16 vCPUs (Intel Xeon).", "a search for a fragment's poses with the learned potential PET-MAD (176 atoms): 4,554 s on 16 vCPUs (AMD EPYC).", "r²SCAN+rVV10 single point on a slab in our DFT code, with a search for lower electronic states, 4 runs (133 to 176 atoms): 256 to 7,077 s each on 16 vCPUs (AMD EPYC, Intel Xeon).", "optB88-vdW single point on a slab in our DFT code, with a search for lower electronic states, 2 runs (133 to 176 atoms): 54 to 103 s each on 16 vCPUs (AMD EPYC, Intel Xeon).", "RPBE single point on a slab in our DFT code, with a search for lower electronic states, 2 runs (133 to 176 atoms): 62 to 66 s each on 16 vCPUs (AMD EPYC, Intel Xeon).", "rev-vdW-DF2 force constants of an adsorbate by finite differences in our DFT code, 8 runs (176 atoms): 1,132 to 3,054 s each on 16 vCPUs (AMD EPYC, Intel Xeon)."]}